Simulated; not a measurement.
{"formula": "Al2GeS4", "space_group": "C2/m", "property": "spin–orbit splittings at the band edges", "method": {"name": "r²SCAN with spin–orbit coupling", "program": "dft", "known_error": "In our tests on 11 semiconductors with no atom heavier than tellurium, r²SCAN's split-off energies were typically 5% under the measured ones (in Carrier and Wei, arXiv:cond-mat/0403409), while its gaps are usually too narrow, and its spin splittings have had only one test against measurement (Sakano et al., arXiv:1205.3005)."}, "notes": ["The bands, and so the gap, were made self-consistent with spin–orbit coupling, with no atom moved.", "The crystal has an inversion, which with time reversal keeps every level twofold, so no band's spins are split.", "Coordinates of k are in the reciprocal axes of the conventional cell."], "structure": {"cell": {"a": 13.606, "b": 3.571, "c": 6.025, "beta": 113.6}, "sites": [["Al", "4i", 0.264, 0, 0.2808], ["Ge", "2a", 0, 0, 0], ["S", "4i", 0.1384, 0, 0.4698], ["S", "4i", 0.3516, 0, 0.008]], "relaxed_in": "r²SCAN", "starting_structure": "a calculated one from the Alexandria database"}, "values": {"r²SCAN_gap_without_the_coupling_eV": 0.59, "r²SCAN_gap_with_the_coupling_eV": 0.59, "valence_top_at": "zone-boundary point k = (1, 0, 0)", "conduction_bottom_at": "zone-boundary point k = (0.5, 0.5, −0.5)", "valence_spin_splitting_meV": 0, "valence_spin_splitting_coefficient_α_eV_Å": 0, "conduction_spin_splitting_meV": 0, "conduction_spin_splitting_coefficient_α_eV_Å": 0}, "ground_state": {"method": "r²SCAN", "program": "dft", "energy_above_hull_meV_per_atom": 96, "magnetic_order": "none"}, "notes_on_the_results": {"notes": ["Without the coupling, neither edge is a threefold level that lies clear of the other bands, so no split-off energy is given.", "The remaining notes are on the crystal's structure and ground state.", "At its size, the gap in r²SCAN is typically 20 to 40% too narrow, by our tests, and can be under half the real one."]}, "run_times": {"this_property": ["r²SCAN+SOC single point with band energies (7 atoms, 135 k-points, with a search for the band edges over many further k-points): 8 s on 16 vCPUs (Intel Xeon)."]}}